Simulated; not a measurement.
{"material": "P6₃/mmc Ti₂AlN(0001) on Fd-3m LiGa(111)", "family": "joints between two conductors", "design": {"substrate": "LiGa", "film": "Ti2AlN", "fit": 1}, "method": "One abrupt interface between two stoichiometric slabs in vacuum, at 0 K, with the film strained to the substrate. Each crystal was relaxed beforehand in r²SCAN+rVV10 in VASP. The learned potential PET-MAD ranked its faces and endings, and with D3 chose the arrangement, and but for a ferromagnet set the film's thinning and inner displacements and each slab's far face, which DFT holds as they are. r²SCAN+rVV10 in our DFT code (PAW, 480 eV, dipole correction) relaxed up to 6 Å on each side of the interface, and the same atoms of each slab alone, for up to three pairs of endings. The values are those of the pair with the highest work of separation less what its two cuts cost in the potential.", "check_against_measurements": {"summary": "The works were compared with published values for 30 pairs. The 6 pairs of solid elements, whose values rest on estimated surface energies, were 0.27 J/m² off (root mean square), but the 24 of a metal on a carbide, nitride or boride, mostly measured as liquid drops and then raised by 28% (the median by which the solid metals' calculated surface energies exceed their liquids' measured surface tensions), were 1.3 J/m² too high on average, and their differences hardly beat predicting none (1.15 against 1.26 J/m²). The work functions of 41 faces, nearly all of elements, were 0.31 eV off, and 0.11 eV too low on average. Works between other compounds, and the distance, are unchecked. About a fifth of the library was added after this comparison: most of its magnets, ordered alloys and semimetals, every crystal of over 24 atoms, and those with Pr, Nd or a noble gas.", "properties": {"work of separation": {"bar": "missed, with an error in a change of 1.18 J/m², against a bar of 0.45 and 1.44 for predicting no change", "least_change_taken_as_resolved": "1.45 J/m²"}, "contact potential": {"bar": "missed, with an error in a change of 0.41 eV, against a bar of 0.30 and 0.82 for predicting no change", "least_change_taken_as_resolved": "0.45 eV"}}}, "warnings": ["Nothing tests whether the two crystals would react, or whether this interface could be grown. Other faces, endings or oxygen contents can give very different values."], "caution": "Some of these results are doubtful; see the notes after them.", "substrate": {"formula": "LiGa", "space_group": "Fd-3m", "lattice_lengths_A": [6.139, 6.139, 6.139], "face": "(111)", "cells_in_the_ending": 1, "outer_planes_before_relaxing": "Li, Ga at 0.9 Å, Ga at 1.8 Å, Li at 2.7 Å", "bare_work_function_eV": 3.15}, "film": {"formula": "Ti2AlN", "space_group": "P6_3/mmc", "lattice_lengths_A": [2.975, 2.975, 13.605], "face": "(0001)", "cells_in_the_ending": 1, "outer_planes_before_relaxing": "Ti, N at 1.2 Å, Ti at 2.3 Å", "bare_work_function_eV": 4.92}, "fit": "9 cells of Ti₂AlN(0001) on 4 of LiGa(111), with [1-210] along [10-1], in 65.3 Å² and 136 atoms; the film is strained by −2.7% and −2.7% in the plane and +1.7% along its normal", "values": {"work_of_separation_J_per_m2": 2.42, "shortest_distance_across_A": 2.53, "contact_potential_eV": 1.78}, "standard_errors": {}, "definitions": {"work_of_separation_J_per_m2": "The energy to part the interface into two relaxed slabs, with the film still strained.", "shortest_distance_across_A": "The shortest distance between an atom of the substrate and one of the film.", "contact_potential_eV": "The film's work function less the substrate's, on the bare faces that join."}, "search": ["the learned potential PET-MAD, with D3's dispersion, relaxed 32 placings of 2 pairs of endings, and has a work of separation of 2.96 J/m² for this one", "LiGa ends, before relaxing and in one cell of its face, in Li, Ga at 0.9 Å, Ga at 1.8 Å, Li at 2.7 Å", "Ti₂AlN ends, before relaxing and in one cell of its face, in Ti, N at 1.2 Å, Ti at 2.3 Å"], "other_endings": [], "bonding": "shortest distance across 2.53 Å (Ti–Li, the film's atom first); contacts within 1.17 times their covalent radii and 0.7 Å of both atoms' shortest: Ti–Li 18.4 per nm² at 2.53–3.18 Å, Ti–Ga 23.0 per nm² at 2.67–3.20 Å", "structure": {"cell_A": [[8.682, 0.0, 0.0], [-4.341, 7.519, 0.0], [0.0, 0.0, 40.32]], "symbols": "Li Ga Ga Li Li Ga Ga Li Li Ga Ga Li Li Ga Ga Li Li Ga Ga Li Li Ga Ga Li Li Ga Ga Li Li Ga Ga Li Li Ga Ga Li Li Ga Ga Li Li Ga Ga Li Li Ga Ga Li Li Ga Ga Li Li Ga Ga Li Li Ga Ga Li Li Ga Ga Li Al Ti N Ti Al Ti N Ti Al Ti N Ti Al Ti N Ti Al Ti N Ti Al Ti N Ti Al Ti N Ti Al Ti N Ti Al Ti N Ti Al Ti N Ti Al Ti N Ti Al Ti N Ti Al Ti N Ti Al Ti N Ti Al Ti N Ti Al Ti N Ti Al Ti N Ti Al Ti N Ti", "substrate_atoms": 64, "positions_from_the_learned_potential_A": [[8.68, 0.0, 6.82], [2.17, 1.25, 7.86], [0.0, 2.5, 8.57], [4.34, 7.52, 9.55], [2.17, 1.25, 10.5], [-0.0, 2.5, 11.38], [0.0, 0.0, 12.27], [2.17, 1.25, 13.15], [-0.0, 2.51, 14.04], [0.0, 0.0, 14.93], [2.17, 1.2, 15.83], [0.08, 2.56, 16.69], [8.28, 0.25, 17.54], [2.17, 1.21, 18.57], [0.12, 2.57, 19.57], [2.16, 3.77, 19.75], [6.51, 3.76, 6.82], [-0.0, 5.01, 7.86], [-2.17, 6.26, 8.57], [6.51, 3.76, 9.55], [-0.0, 5.01, 10.5], [-2.17, 6.26, 11.38], [-2.17, 3.76, 12.27], [-0.0, 5.01, 13.15], [-2.17, 6.27, 14.04], [-2.17, 3.76, 14.93], [-0.04, 5.04, 15.83], [-2.16, 6.26, 17.18], [6.52, 3.26, 17.55], [-0.04, 5.03, 18.56], [-2.17, 6.28, 19.89], [4.34, 0.02, 19.83], [4.34, 0.0, 6.82], [6.51, 1.25, 7.86], [4.34, 2.5, 8.57], [-0.0, 7.52, 9.55], [6.51, 1.25, 10.5], [4.34, 2.5, 11.38], [4.34, 0.0, 12.27], [6.51, 1.25, 13.15], [4.34, 2.51, 14.04], [4.34, 0.0, 14.93], [6.51, 1.25, 15.76], [4.26, 2.56, 16.71], [4.76, 0.24, 17.54], [6.51, 1.27, 19.89], [4.22, 2.59, 19.57], [-2.17, 3.76, 19.83], [2.17, 3.76, 6.82], [4.34, 5.01, 7.86], [2.17, 6.26, 8.57], [2.17, 3.76, 9.55], [4.34, 5.01, 10.5], [2.17, 6.26, 11.38], [2.17, 3.76, 12.27], [4.34, 5.01, 13.15], [2.17, 6.27, 14.04], [2.17, 3.76, 14.93], [4.38, 5.04, 15.83], [2.17, 6.16, 16.72], [2.17, 3.74, 17.45], [4.37, 5.04, 18.56], [2.16, 6.13, 19.57], [4.32, 7.51, 19.83], [3.62, 6.28, 33.5], [3.62, 4.61, 31.26], [2.17, 5.45, 30.07], [3.62, 6.28, 28.87], [3.62, 4.61, 26.64], [3.6, 6.27, 24.4], [2.17, 5.43, 23.16], [3.63, 4.62, 21.9], [0.73, 1.27, 33.5], [-3.61, 7.12, 31.26], [7.96, 0.43, 30.07], [0.73, 1.27, 28.87], [-3.62, 7.12, 26.64], [0.73, 1.29, 24.4], [7.96, 0.44, 23.26], [-3.59, 7.1, 22.18], [2.18, 3.78, 33.5], [2.17, 2.11, 31.26], [0.72, 2.94, 30.07], [2.17, 3.78, 28.87], [2.17, 2.11, 26.64], [2.17, 3.77, 24.32], [0.74, 2.95, 23.15], [2.18, 2.09, 21.91], [-2.17, 6.28, 33.5], [-2.17, 4.61, 31.26], [5.07, 5.45, 30.07], [-2.17, 6.28, 28.87], [-2.17, 4.61, 26.64], [-2.17, 6.28, 24.46], [5.05, 5.44, 23.25], [-2.17, 4.64, 22.18], [3.62, 1.27, 33.5], [-0.72, 7.12, 31.26], [2.17, 0.43, 30.07], [3.62, 1.27, 28.87], [-0.72, 7.12, 26.64], [3.62, 1.29, 24.4], [2.17, 0.45, 23.25], [-0.75, 7.1, 22.18], [5.07, 3.78, 33.5], [5.07, 2.11, 31.26], [3.62, 2.94, 30.07], [5.07, 3.78, 28.87], [5.07, 2.11, 26.64], [5.04, 3.77, 24.4], [3.61, 2.95, 23.16], [5.08, 2.1, 22.06], [0.73, 6.28, 33.5], [0.73, 4.61, 31.26], [-0.72, 5.45, 30.07], [0.73, 6.28, 28.87], [0.73, 4.61, 26.64], [0.74, 6.27, 24.4], [-0.7, 5.44, 23.25], [0.71, 4.62, 21.9], [6.52, 1.27, 33.5], [2.17, 7.12, 31.26], [5.07, 0.43, 30.07], [6.51, 1.27, 28.87], [2.17, 7.12, 26.64], [6.51, 1.27, 24.43], [5.07, 0.44, 23.26], [2.17, 7.14, 22.06], [-0.72, 3.78, 33.5], [-0.72, 2.11, 31.26], [6.51, 2.94, 30.07], [-0.72, 3.78, 28.87], [-0.72, 2.11, 26.64], [-0.7, 3.77, 24.4], [6.51, 2.93, 23.26], [-0.74, 2.09, 22.06]], "relaxed_positions_A": [[8.68, 0.0, 6.82], [2.17, 1.25, 7.86], [0.0, 2.5, 8.57], [4.34, 7.52, 9.55], [2.17, 1.25, 10.5], [-0.0, 2.5, 11.38], [0.0, 0.0, 12.27], [2.17, 1.25, 13.15], [0.0, 2.51, 14.04], [0.0, 0.0, 14.93], [2.19, 1.19, 15.83], [0.06, 2.55, 16.74], [8.37, 0.18, 17.54], [2.16, 1.23, 18.57], [0.12, 2.58, 19.62], [2.17, 3.77, 19.77], [6.51, 3.76, 6.82], [-0.0, 5.01, 7.86], [-2.17, 6.26, 8.57], [6.51, 3.76, 9.55], [-0.0, 5.01, 10.5], [-2.17, 6.26, 11.38], [-2.17, 3.76, 12.27], [0.0, 5.01, 13.15], [-2.17, 6.27, 14.04], [-2.17, 3.76, 14.93], [-0.03, 5.03, 15.83], [-2.18, 6.27, 17.18], [6.51, 3.43, 17.53], [-0.06, 5.05, 18.6], [-2.15, 6.27, 19.92], [4.35, 0.04, 19.86], [4.34, 0.0, 6.82], [6.51, 1.25, 7.86], [4.34, 2.5, 8.57], [-0.0, 7.52, 9.55], [6.51, 1.25, 10.5], [4.34, 2.5, 11.38], [4.34, 0.0, 12.27], [6.51, 1.25, 13.15], [4.34, 2.51, 14.04], [4.34, 0.0, 14.93], [6.52, 1.25, 15.79], [4.26, 2.55, 16.76], [4.61, 0.16, 17.53], [6.52, 1.26, 19.96], [4.23, 2.58, 19.65], [-2.19, 3.74, 19.86], [2.17, 3.76, 6.82], [4.34, 5.01, 7.86], [2.17, 6.26, 8.57], [2.17, 3.76, 9.55], [4.34, 5.01, 10.5], [2.17, 6.26, 11.38], [2.17, 3.76, 12.27], [4.34, 5.01, 13.15], [2.17, 6.27, 14.04], [2.17, 3.76, 14.93], [4.4, 5.03, 15.83], [2.17, 6.19, 16.75], [2.13, 3.78, 17.46], [4.35, 5.04, 18.56], [2.16, 6.14, 19.63], [4.32, 7.52, 19.85], [3.65, 6.27, 33.62], [3.65, 4.6, 31.37], [2.2, 5.43, 30.18], [3.64, 6.27, 28.99], [3.64, 4.6, 26.76], [3.63, 6.26, 24.49], [2.2, 5.41, 23.25], [3.65, 4.6, 21.99], [0.75, 1.25, 33.62], [-3.59, 7.1, 31.37], [7.98, 0.42, 30.18], [0.75, 1.25, 28.99], [-3.59, 7.1, 26.76], [0.75, 1.27, 24.49], [7.98, 0.42, 23.31], [-3.57, 7.09, 22.22], [2.2, 3.76, 33.62], [2.2, 2.09, 31.37], [0.75, 2.93, 30.18], [2.2, 3.76, 28.99], [2.2, 2.09, 26.76], [2.19, 3.76, 24.44], [0.76, 2.93, 23.25], [2.2, 2.08, 21.99], [-2.14, 6.27, 33.62], [-2.14, 4.6, 31.37], [5.09, 5.43, 30.18], [-2.14, 6.27, 28.99], [-2.14, 4.6, 26.76], [-2.15, 6.27, 24.54], [5.07, 5.42, 23.33], [-2.14, 4.62, 22.24], [3.65, 1.25, 33.62], [-0.7, 7.1, 31.37], [2.2, 0.42, 30.18], [3.64, 1.25, 28.99], [-0.7, 7.1, 26.76], [3.64, 1.27, 24.49], [2.2, 0.44, 23.33], [-0.71, 7.09, 22.24], [5.1, 3.76, 33.62], [5.09, 2.09, 31.37], [3.64, 2.93, 30.18], [5.09, 3.76, 28.99], [5.09, 2.09, 26.76], [5.07, 3.76, 24.49], [3.62, 2.94, 23.25], [5.09, 2.09, 22.13], [0.75, 6.27, 33.62], [0.75, 4.6, 31.37], [-0.7, 5.43, 30.18], [0.75, 6.27, 28.99], [0.75, 4.6, 26.76], [0.77, 6.26, 24.5], [-0.68, 5.42, 23.34], [0.74, 4.6, 22.0], [6.54, 1.25, 33.62], [2.2, 7.1, 31.37], [5.09, 0.42, 30.18], [6.54, 1.25, 28.99], [2.2, 7.1, 26.76], [6.54, 1.25, 24.5], [5.1, 0.42, 23.33], [2.19, 7.1, 22.13], [-0.69, 3.76, 33.62], [-0.7, 2.09, 31.37], [6.54, 2.93, 30.18], [-0.7, 3.76, 28.99], [-0.7, 2.09, 26.76], [-0.68, 3.75, 24.5], [6.54, 2.92, 23.33], [-0.7, 2.09, 22.13]], "largest_force_eV_per_A": 0.017}, "notes_on_the_results": {"warnings": ["The interface has rearranged, moving an atom of Ga in LiGa by 1.5 Å. The work includes that, and another search could end elsewhere."]}, "run_times": ["structure search with the learned potential PET-MAD and D3 (136 atoms): 150 s on 16 vCPUs (AMD EPYC).", "r²SCAN+rVV10 relaxation of a slab in our DFT code, 3 runs (64 to 136 atoms): 57 to 130 s each on 16 vCPUs (AMD EPYC).", "r²SCAN+rVV10 single point of a slab in our DFT code, 3 runs (64 to 136 atoms): 44 to 143 s each on 16 vCPUs (AMD EPYC)."]}